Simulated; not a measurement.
{"material": "Ni(111) on Ta₂O₅(111) (B-type pentoxide structure)", "family": "metal films on oxides and halides", "design": {"metal": "Ni(111)", "substrate": "Ta2O5(111)"}, "interface": "Ni(111) on Ta₂O₅(111) (B-type pentoxide structure)", "metal_structure": "fcc", "model": "A clean film on a clean face, at 0 K. It is strained to a common cell with at least six of its atoms to a layer, and never to a smaller one or a multiple of that, even where the two lattices match, so it usually meets the face at many different sites. The work of adhesion is the work to part them, or twice the metal's surface energy if that is less. The contact angle follows from it by the Young–Dupré equation.", "method": "r²SCAN+rVV10 with PAW at 450 eV, in the DFT code. The learned potential PET-MAD searched for the face's reconstruction and the film's placing, and DFT relaxed the lowest that it found, with the ceramic's lower half held and the film's outer layers rigid. There is no dipole correction. Each material's crystal and surface energy, and an insulator's band edges, were calculated once beforehand, and aren't among this design's timed runs.", "check_against_measurements": {"summary": "The work of adhesion was compared with published wetting, mostly read at second hand (Harding 1970, Ogino 1973, Li 1992, Gladkikh 2015, and others). Nearly all is of liquid drops, whose works were divided by 0.78, the median ratio of the liquids' measured tensions to the calculated surface energies. On 46 pairs, changes were 0.73 J/m² off, against 0.84 for predicting none, but changes of substrate alone were no better than predicting none, and Fe, Co and Ni on silica came out about 1 J/m² too low. So the least change is supported only for a change of metal. A single contact angle, fitted to all pairs, does better, at 0.60. Pairs that reacted in the laboratory were left out, though some are allowed here, such as Ti on MgO. The angle was not scored, and the height and the barrier are unchecked. Three pairs that were found later, on Y₂O₃ and BaTiO₃, were missed by 0.4 to 0.6 J/m², and leave those figures nearly as they are. Only 16 of the listed crystals were compared, so the rest are unchecked, as are films of Sb, Bi and compounds.", "properties": {"work of adhesion": {"bar": "missed, with an error in a change of 0.73 J/m² where at most 0.45 was allowed, and 73% of signs right where 80% were needed", "least_change_taken_as_resolved": "0.8 J/m²"}}, "failed": {"a work of adhesion's change between two substrates": "an error in a change of 0.68 J/m², against a bar of 0.45 and 0.60 for predicting no change"}}, "warnings": ["The pair was screened for reactions by a potential with no spin, which can miss this metal's.", "There is no Hubbard U, and no spin unless the metal is a magnet, so electrons that pass to the oxide's cations are poorly described."], "work_of_adhesion_J_per_m2": 1.31, "work_to_part_J_per_m2": 1.31, "work_to_part_before_sides_relax_J_per_m2": 2.33, "work_to_part_by_PET_MAD_J_per_m2": 0.94, "given_back_as_sides_relax_J_per_m2": {"film": 0.12, "ceramic": 0.91}, "contact_angle_degrees": 118, "metal_surface_energy_J_per_m2": 2.47, "ceramic_surface_energy_mean_of_both_faces_J_per_m2": 1.17, "first_layer_above_highest_ceramic_atom_angstrom": 1.6, "first_layer_to_nearest_ceramic_atom": {"Ni–O": {"least_angstrom": 1.82, "mean_angstrom": 2.44, "film_atoms": 19, "film_atoms_near_the_least": 9, "near_means_within_angstrom": 0.35}, "Ni–Ta": {"least_angstrom": 2.56, "mean_angstrom": 3.12, "film_atoms": 19, "film_atoms_near_the_least": 6, "near_means_within_angstrom": 0.35}}, "in_the_top_angstrom_of_a_cell_of_the_bare_face": "5 O and 2 Ta", "area_angstrom2": 100.1, "film_principal_strains": [0.0576, -0.0422], "angle_as_laid_between_film_shortest_in_plane_bond_and_face_shortest_repeat_degrees": 17.3, "k_mesh": [4, 2, 1], "electron_barrier_with_HSE06_edges_eV": 1.25, "ceramic_HSE06_gap_on_its_mesh_eV": 4.79, "barrier_range_over_the_middle_atoms_eV": 0.45, "barrier_definition": "The bulk's HSE06 conduction edge, lined up on the electrostatic potential at the slab's middle atoms, less the slab's r²SCAN+rVV10 Fermi level. The range is the span of those atoms' line-ups. That span is between single sites of a thin, relaxed slab, and isn't the mean's error. In 173 test designs the innermost atoms alone moved the mean by at most about 0.25 eV.", "bulk_HSE06_and_r2SCAN_edges_seconds_on_16_CPUs": 100, "crystals": ["Ta₂O₅ is indexed in C2/c, with a = 12.782 Å, b = 4.846 Å, c = 5.512 Å, β = 104.2°, as DFT relaxed it. It started from the Crystallography Open Database's entry 1528678, of Nb2O5, which PET-MAD relaxed first."], "structure_relaxed_by_PET_MAD": {"cell_angstrom": [[6.835, 0.0, 0.0], [-0.906, 14.651, 0.0], [0.0, 0.0, 27.978]], "elements": ["O", "O", "O", "O", "O", "O", "Ta", "Ta", "O", "O", "Ta", "Ta", "O", "O", "O", "O", "Ta", "Ta", "O", "O", "Ta", "Ta", "O", "O", "O", "O", "O", "O", "O", "O", "O", "O", "O", "O", "Ta", "Ta", "O", "O", "Ta", "Ta", "O", "O", "O", "O", "Ta", "Ta", "O", "O", "Ta", "Ta", "O", "O", "O", "O", "O", "O", "O", "O", "O", "O", "O", "O", "Ta", "Ta", "O", "O", "Ta", "Ta", "O", "O", "O", "O", "Ta", "Ta", "O", "O", "Ta", "Ta", "O", "O", "O", "O", "O", "O", "Ni", "Ni", "Ni", "Ni", "Ni", "Ni", "Ni", "Ni", "Ni", "Ni", "Ni", "Ni", "Ni", "Ni", "Ni", "Ni", "Ni", "Ni", "Ni", "Ni", "Ni", "Ni", "Ni", "Ni", "Ni", "Ni", "Ni", "Ni", "Ni", "Ni", "Ni", "Ni", "Ni", "Ni", "Ni", "Ni", "Ni", "Ni", "Ni", "Ni", "Ni", "Ni", "Ni", "Ni", "Ni", "Ni", "Ni", "Ni", "Ni", "Ni", "Ni", "Ni", "Ni", "Ni", "Ni", "Ni", "Ni", "Ni", "Ni", "Ni", "Ni", "Ni", "Ni", "Ni", "Ni", "Ni", "Ni", "Ni", "Ni", "Ni", "Ni", "Ni", "Ni", "Ni", "Ni", "Ni"], "positions_angstrom": [[2.643, 1.044, 5.5], [2.19, 8.37, 5.5], [-0.392, 14.304, 5.936], [0.061, 6.979, 5.936], [0.587, 2.85, 6.247], [0.134, 10.175, 6.247], [2.49, 2.67, 6.421], [2.038, 9.995, 6.421], [4.475, 2.781, 6.409], [4.022, 10.106, 6.409], [2.071, 6.576, 6.381], [1.618, 13.901, 6.381], [2.413, 4.797, 5.952], [1.961, 12.122, 5.952], [5.806, 4.953, 7.202], [5.353, 12.278, 7.202], [5.96, 3.128, 7.468], [5.508, 10.454, 7.468], [3.934, 6.97, 7.013], [3.481, 14.296, 7.013], [5.79, 6.835, 7.433], [5.337, 14.161, 7.433], [1.188, 6.394, 7.989], [0.735, 13.72, 7.989], [2.382, 2.05, 8.139], [1.929, 9.376, 8.139], [6.637, 1.28, 8.318], [6.184, 8.605, 8.318], [0.588, 3.772, 9.036], [0.135, 11.097, 9.036], [4.845, 3.111, 9.109], [4.392, 10.436, 9.109], [5.779, 6.126, 9.492], [5.326, 13.452, 9.492], [1.007, 5.528, 9.813], [0.554, 12.854, 9.813], [2.915, 5.445, 9.83], [2.462, 12.77, 9.83], [1.219, 1.891, 9.84], [0.767, 9.217, 9.84], [1.555, 0.135, 10.263], [1.102, 7.46, 10.263], [4.431, 0.711, 10.404], [3.978, 8.036, 10.404], [4.338, 6.27, 10.795], [3.877, 13.601, 10.798], [2.636, 2.68, 10.838], [2.162, 10.033, 10.852], [4.556, 2.646, 10.833], [4.078, 9.964, 10.817], [6.572, 2.074, 11.16], [6.11, 9.424, 11.11], [0.698, 5.018, 11.593], [0.204, 12.373, 11.596], [4.959, 4.393, 11.678], [4.492, 11.72, 11.651], [5.702, 6.848, 12.286], [5.197, 14.19, 12.365], [3.107, 6.218, 12.394], [2.622, 13.464, 12.404], [4.541, 1.856, 12.926], [4.081, 9.234, 12.88], [6.507, 1.276, 13.21], [6.105, 8.602, 13.113], [1.606, 1.187, 13.257], [1.199, 8.547, 13.171], [6.404, 4.993, 13.169], [5.88, 12.28, 13.161], [6.649, 3.218, 13.65], [6.215, 10.529, 13.594], [2.684, 3.718, 13.717], [2.075, 11.007, 14.254], [3.051, 1.929, 14.156], [2.649, 9.195, 14.128], [0.915, 5.798, 14.298], [0.381, 13.032, 14.353], [2.947, 5.589, 14.095], [2.406, 12.949, 14.138], [4.879, 5.305, 14.424], [4.313, 12.425, 14.394], [6.304, 0.683, 14.952], [5.829, 8.088, 14.804], [2.704, 14.748, 14.808], [3.134, 7.436, 14.778], [5.722, 7.879, 16.586], [10.036, 7.118, 16.593], [7.603, 6.274, 16.382], [6.281, 10.22, 16.522], [3.797, 9.461, 16.579], [8.19, 8.651, 16.618], [6.901, 12.558, 16.372], [4.4, 11.82, 16.318], [8.762, 10.946, 16.307], [4.992, 14.13, 16.529], [9.29, 13.26, 16.722], [5.508, 16.432, 16.51], [2.962, 15.577, 16.511], [7.431, 14.869, 16.654], [6.124, 18.662, 16.594], [3.545, 17.875, 16.552], [7.984, 17.172, 16.538], [4.18, 20.138, 16.404], [8.566, 19.412, 16.66], [7.079, 7.751, 18.521], [4.616, 6.992, 18.503], [8.948, 6.228, 18.506], [7.678, 10.082, 18.473], [5.207, 9.316, 18.527], [9.574, 8.552, 18.553], [8.186, 12.364, 18.508], [5.767, 11.624, 18.416], [3.296, 10.903, 18.427], [6.329, 13.927, 18.523], [3.941, 13.18, 18.504], [6.891, 16.258, 18.526], [4.421, 15.496, 18.508], [8.804, 14.702, 18.574], [7.465, 18.56, 18.565], [5.012, 17.791, 18.504], [9.373, 17.023, 18.523], [5.576, 20.119, 18.468], [3.156, 19.346, 18.522], [8.479, 7.614, 20.477], [6.008, 6.843, 20.477], [3.538, 6.072, 20.477], [9.055, 9.927, 20.477], [6.585, 9.156, 20.477], [4.114, 8.385, 20.477], [9.632, 12.24, 20.477], [7.161, 11.469, 20.477], [4.691, 10.698, 20.477], [7.738, 13.783, 20.477], [5.267, 13.012, 20.477], [8.314, 16.096, 20.477], [5.844, 15.325, 20.477], [3.373, 14.554, 20.477], [8.891, 18.409, 20.477], [6.42, 17.638, 20.477], [3.95, 16.867, 20.477], [6.997, 19.951, 20.477], [4.526, 19.18, 20.477], [5.569, 8.128, 22.478], [9.934, 7.357, 22.478], [7.463, 6.586, 22.478], [6.146, 10.441, 22.478], [3.675, 9.67, 22.478], [8.04, 8.899, 22.478], [6.722, 12.754, 22.478], [4.252, 11.983, 22.478], [8.616, 11.212, 22.478], [4.828, 14.297, 22.478], [9.192, 13.526, 22.478], [5.405, 16.61, 22.478], [2.934, 15.839, 22.478], [7.299, 15.068, 22.478], [5.981, 18.923, 22.478], [3.511, 18.152, 22.478], [7.875, 17.381, 22.478], [4.087, 20.465, 22.478], [8.452, 19.694, 22.478]]}, "structure_relaxed_by_DFT": {"cell_angstrom": [[6.835, 0.0, 0.0], [-0.906, 14.651, 0.0], [0.0, 0.0, 27.978]], "elements": ["O", "O", "O", "O", "O", "O", "Ta", "Ta", "O", "O", "Ta", "Ta", "O", "O", "O", "O", "Ta", "Ta", "O", "O", "Ta", "Ta", "O", "O", "O", "O", "O", "O", "O", "O", "O", "O", "O", "O", "Ta", "Ta", "O", "O", "Ta", "Ta", "O", "O", "O", "O", "Ta", "Ta", "O", "O", "Ta", "Ta", "O", "O", "O", "O", "O", "O", "O", "O", "O", "O", "O", "O", "Ta", "Ta", "O", "O", "Ta", "Ta", "O", "O", "O", "O", "Ta", "Ta", "O", "O", "Ta", "Ta", "O", "O", "O", "O", "O", "O", "Ni", "Ni", "Ni", "Ni", "Ni", "Ni", "Ni", "Ni", "Ni", "Ni", "Ni", "Ni", "Ni", "Ni", "Ni", "Ni", "Ni", "Ni", "Ni", "Ni", "Ni", "Ni", "Ni", "Ni", "Ni", "Ni", "Ni", "Ni", "Ni", "Ni", "Ni", "Ni", "Ni", "Ni", "Ni", "Ni", "Ni", "Ni", "Ni", "Ni", "Ni", "Ni", "Ni", "Ni", "Ni", "Ni", "Ni", "Ni", "Ni", "Ni", "Ni", "Ni", "Ni", "Ni", "Ni", "Ni", "Ni", "Ni", "Ni", "Ni", "Ni", "Ni", "Ni", "Ni", "Ni", "Ni", "Ni", "Ni", "Ni", "Ni", "Ni", "Ni", "Ni", "Ni", "Ni", "Ni"], "positions_angstrom": [[2.643, 1.044, 5.5], [2.19, 8.37, 5.5], [-0.392, 14.304, 5.936], [0.061, 6.979, 5.936], [0.587, 2.85, 6.247], [0.134, 10.175, 6.247], [2.49, 2.67, 6.421], [2.038, 9.995, 6.421], [4.475, 2.781, 6.409], [4.022, 10.106, 6.409], [2.071, 6.576, 6.381], [1.618, 13.901, 6.381], [2.413, 4.797, 5.952], [1.961, 12.122, 5.952], [5.806, 4.953, 7.202], [5.353, 12.278, 7.202], [5.96, 3.128, 7.468], [5.508, 10.454, 7.468], [3.934, 6.97, 7.013], [3.481, 14.296, 7.013], [5.79, 6.835, 7.433], [5.337, 14.161, 7.433], [1.188, 6.394, 7.989], [0.735, 13.72, 7.989], [2.382, 2.05, 8.139], [1.929, 9.376, 8.139], [6.637, 1.28, 8.318], [6.184, 8.605, 8.318], [0.588, 3.772, 9.036], [0.135, 11.097, 9.036], [4.845, 3.111, 9.109], [4.392, 10.436, 9.109], [5.779, 6.126, 9.492], [5.326, 13.452, 9.492], [1.007, 5.528, 9.813], [0.554, 12.854, 9.813], [2.915, 5.445, 9.83], [2.462, 12.77, 9.83], [1.219, 1.891, 9.84], [0.767, 9.217, 9.84], [1.555, 0.135, 10.263], [1.102, 7.46, 10.263], [4.431, 0.711, 10.404], [3.978, 8.036, 10.404], [4.32, 6.267, 10.832], [3.868, 13.604, 10.819], [2.633, 2.687, 10.82], [2.159, 10.042, 10.846], [4.554, 2.651, 10.849], [4.076, 9.96, 10.825], [6.572, 2.084, 11.131], [6.118, 9.437, 11.089], [0.717, 5.025, 11.58], [0.216, 12.37, 11.577], [4.979, 4.398, 11.652], [4.502, 11.714, 11.639], [5.736, 6.851, 12.263], [5.215, 14.191, 12.334], [3.14, 6.246, 12.401], [2.646, 13.48, 12.402], [4.54, 1.879, 12.895], [4.098, 9.235, 12.853], [6.465, 1.28, 13.203], [6.11, 8.602, 13.1], [1.565, 1.196, 13.227], [1.201, 8.559, 13.148], [6.423, 5.007, 13.168], [5.884, 12.285, 13.162], [6.656, 3.23, 13.632], [6.229, 10.534, 13.598], [2.721, 3.745, 13.515], [2.137, 11.024, 14.251], [2.975, 1.982, 14.129], [2.654, 9.189, 14.113], [0.936, 5.797, 14.278], [0.402, 13.057, 14.288], [2.968, 5.541, 14.12], [2.413, 12.98, 14.161], [4.912, 5.317, 14.392], [4.345, 12.472, 14.367], [6.269, 0.645, 14.913], [5.841, 8.062, 14.771], [2.714, 14.825, 14.724], [3.165, 7.431, 14.707], [5.745, 7.906, 16.582], [10.052, 7.142, 16.557], [7.617, 6.325, 16.372], [6.284, 10.245, 16.499], [3.816, 9.477, 16.581], [8.212, 8.693, 16.602], [6.918, 12.578, 16.384], [4.424, 11.841, 16.325], [8.772, 10.982, 16.344], [5.019, 14.139, 16.529], [9.323, 13.279, 16.718], [5.564, 16.436, 16.481], [3.011, 15.59, 16.504], [7.47, 14.881, 16.615], [6.165, 18.683, 16.57], [3.6, 17.89, 16.542], [8.051, 17.184, 16.475], [4.209, 20.181, 16.415], [8.589, 19.437, 16.63], [7.134, 7.727, 18.509], [4.651, 6.966, 18.498], [9.002, 6.194, 18.499], [7.695, 10.054, 18.481], [5.23, 9.289, 18.524], [9.6, 8.524, 18.545], [8.237, 12.348, 18.51], [5.798, 11.603, 18.408], [3.338, 10.86, 18.446], [6.374, 13.912, 18.512], [3.967, 13.161, 18.51], [6.953, 16.234, 18.507], [4.472, 15.474, 18.505], [8.841, 14.682, 18.568], [7.508, 18.536, 18.557], [5.058, 17.765, 18.476], [9.42, 17.001, 18.507], [5.62, 20.089, 18.456], [3.191, 19.315, 18.523], [8.524, 7.571, 20.486], [6.054, 6.8, 20.486], [3.584, 6.029, 20.486], [9.101, 9.884, 20.486], [6.63, 9.113, 20.486], [4.16, 8.342, 20.486], [9.677, 12.197, 20.486], [7.207, 11.426, 20.486], [4.737, 10.655, 20.486], [7.783, 13.74, 20.486], [5.313, 12.968, 20.486], [8.36, 16.053, 20.486], [5.89, 15.282, 20.486], [3.419, 14.511, 20.486], [8.936, 18.366, 20.486], [6.466, 17.595, 20.486], [3.996, 16.824, 20.486], [7.042, 19.908, 20.486], [4.572, 19.137, 20.486], [5.615, 8.085, 22.488], [9.979, 7.314, 22.488], [7.509, 6.543, 22.488], [6.191, 10.398, 22.488], [3.721, 9.627, 22.488], [8.085, 8.856, 22.488], [6.768, 12.711, 22.488], [4.298, 11.94, 22.488], [8.662, 11.169, 22.488], [4.874, 14.254, 22.488], [9.238, 13.482, 22.488], [5.45, 16.567, 22.488], [2.98, 15.796, 22.488], [7.344, 15.025, 22.488], [6.027, 18.88, 22.488], [3.556, 18.109, 22.488], [7.921, 17.338, 22.488], [4.133, 20.422, 22.488], [8.497, 19.651, 22.488]]}, "notes_on_the_results": {"warnings": ["Relaxed from where they part, the two sides would give 1.39 J/m². The work to part is less, since a side lies lower when it's relaxed as it was first made."]}, "run_times": ["search of a film's placings with PET-MAD (160 atoms): 359 s on 16 vCPUs (AMD EPYC).", "r²SCAN+rVV10 relaxation of a slab (160 atoms): 1,086 s on 60 vCPUs (AMD EPYC).", "r²SCAN+rVV10 relaxation of a slab, 4 runs (76 to 84 atoms): 94 to 855 s each on 16 vCPUs (AMD EPYC, Intel Xeon).", "r²SCAN+rVV10 levels of a slab (160 atoms): 168 s on 60 vCPUs (Intel Xeon)."]}